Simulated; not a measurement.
{"formula": "BaZn2", "space_group": "C2/c", "property": "core-level binding energy in X-ray photoemission", "of": {"line": "Ba 3d5/2"}, "method": {"name": "HSE06 without the valence electrons' spin–orbit coupling, with a core electron lifted to the Fermi level on one atom in a supercell of 36 atoms, and the valence electrons relaxed (ΔSCF)", "program": "dft", "known_error": "In our tests without moments, this calculation in HSE06 put 15 measured lines of elements past Ti too low by 0.4 to 2.8 eV, and in our runs it put the 3d lines of Ba and Cs about 5 eV below estimates that add r²SCAN's shift to the metal's measured line, so only differences between one element's crystals should be set against measurements."}, "notes": ["The energies are the calculation's own, with no measured line to set their scale. In the supercell, the DFT code's search for a lower state of the electrons was off. Satellites, vibrations and surfaces are left out."], "structure": {"cell": {"a": 9.519, "b": 7.549, "c": 5.049, "beta": 121.59}, "sites": [["Ba", "4e", 0, 0.1859, 0.25], ["Zn", "8f", 0.1665, 0.4046, 0.9159]], "relaxed_in": "r²SCAN", "starting_structure": "a calculated one from the Materials Project"}, "values": {"binding_energy_from_the_fermi_level_eV": 775.71, "counted_from": "the Fermi level"}, "ground_state": {"method": "r²SCAN", "program": "dft", "energy_above_hull_meV_per_atom": 25, "magnetic_order": "none"}, "notes_on_the_results": {"notes": ["The same calculation in plain r²SCAN gives 778.64 eV. Part of that difference is the core's own, and alike in all of the element's crystals.", "The remaining notes are on the crystal's structure and ground state.", "The crystal's structure is within 0.1 Å of space group Imma."]}, "run_times": {"this_property": ["HSE06 single point (6 atoms, 6×6×6 k-mesh): 32 s on 16 vCPUs (AMD EPYC).", "HSE06 ΔSCF core-level binding energy from a ground state and a spin-polarised core-hole run (36 atoms, 36 k-points): 83 min on 32 vCPUs (Intel Xeon).", "r²SCAN single point (6 atoms, 6×6×6 k-mesh): 15 s on 4 vCPUs (AMD EPYC).", "r²SCAN ΔSCF core-level binding energy from a ground state and a spin-polarised core-hole run (36 atoms, 36 k-points): 12 min on 16 vCPUs (AMD EPYC).", "Together these used 48 vCPU-hours."]}}